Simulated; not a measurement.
{"formula": "Hf3Ni4Bi2Sb2", "space_group": "I-42m", "property": "infrared spectrum", "method": {"name": "r²SCAN, from the harmonic vibrations at Γ and the Born charges", "program": "dft", "known_error": "In our tests of r²SCAN on 200 measured infrared and Raman lines of 41 crystals, half of the frequencies were within 1.6% and nine in ten within 7%, soft ones worst, but no intensity was compared with a measurement."}, "notes": ["By symmetry, the optical modes are 3A1 + 2B1, seen in Raman spectra alone; 5B2 + 9E, seen in both Raman and infrared spectra; and 2A2, seen in neither.", "Only a few kinds of bond are examined in naming a mode's motion, so it may also stretch others.", "The lines are at their harmonic, transverse frequencies. Stability away from Γ wasn't calculated. Intensities are areas, averaged over directions and for a mole of the formula as it's written. A relative one has the largest as 100, and is null where symmetry forbids the line. Brackets give the direction of the field that is absorbed. Only the main shares of the kinetic energy are given.", "The values leave out spin–orbit coupling.", "The remaining notes are on the crystal's structure and ground state.", "Without spin–orbit coupling, the gap in r²SCAN of a compound of Pb, Bi or Po can be far wider than the real one, as it is in PbTe and Bi₂Te₃."], "structure": {"cell": {"a": 6.09, "c": 12.142}, "sites": [["Hf", "2a", 0, 0, 0], ["Hf", "4d", 0, 0.5, 0.25], ["Ni", "8i", 0.2375, 0.2375, 0.1335], ["Bi", "4c", 0, 0.5, 0], ["Sb", "4e", 0, 0, 0.2618]], "relaxed_in": "r²SCAN", "starting_structure": "a calculated one from the Open Quantum Materials Database"}, "values": {"infrared_active_lines": 14, "strongest_line_cm-1": 224, "its_intensity_km_per_mol": 886, "total_intensity_km_per_mol": 2315, "highest_polar_longitudinal_frequency_cm-1": 243, "lines": [{"frequency_cm-1": 75, "symmetry": "E (⊥ c)", "relative_intensity": 0, "raman_active": true, "kinetic_energy": "Bi 82%"}, {"frequency_cm-1": 92, "symmetry": "B2 (∥ c)", "relative_intensity": 0, "raman_active": true, "kinetic_energy": "Hf 59%, Sb 23%, Bi 18%"}, {"frequency_cm-1": 94, "symmetry": "E (⊥ c)", "relative_intensity": 0, "raman_active": true, "kinetic_energy": "Hf 49%, Bi 36%"}, {"frequency_cm-1": 103, "symmetry": "E (⊥ c)", "relative_intensity": 0, "raman_active": true, "kinetic_energy": "Hf 70%, Sb 26%"}, {"frequency_cm-1": 116, "symmetry": "A1", "relative_intensity": null, "raman_active": true, "kinetic_energy": "Sb 89%"}, {"frequency_cm-1": 122, "symmetry": "A2", "relative_intensity": null, "raman_active": false, "kinetic_energy": "Bi 94%"}, {"frequency_cm-1": 135, "symmetry": "B1", "relative_intensity": null, "raman_active": true, "kinetic_energy": "Hf 93%"}, {"frequency_cm-1": 142, "symmetry": "B2 (∥ c)", "relative_intensity": 0, "raman_active": true, "kinetic_energy": "Hf 49%, Sb 46%"}, {"frequency_cm-1": 147, "symmetry": "E (⊥ c)", "relative_intensity": 0, "raman_active": true, "kinetic_energy": "Hf 35%, Bi 28%, Ni 27%"}, {"frequency_cm-1": 156, "symmetry": "E (⊥ c)", "relative_intensity": 5, "raman_active": true, "kinetic_energy": "Sb 38%, Ni 31%, Hf 30%"}, {"frequency_cm-1": 169, "symmetry": "B2 (∥ c)", "relative_intensity": 0, "raman_active": true, "kinetic_energy": "Bi 49%, Hf 43%"}, {"frequency_cm-1": 179, "symmetry": "E (⊥ c)", "relative_intensity": 1, "raman_active": true, "kinetic_energy": "Sb 33%, Hf 32%, Ni 21%"}, {"frequency_cm-1": 204, "symmetry": "B1", "relative_intensity": null, "raman_active": true, "kinetic_energy": "Ni 93%", "motion": "stretches Ni–Bi"}, {"frequency_cm-1": 210, "symmetry": "B2 (∥ c)", "relative_intensity": 23, "raman_active": true, "kinetic_energy": "Ni 95%", "motion": "stretches Ni–Sb"}, {"frequency_cm-1": 215, "symmetry": "E (⊥ c)", "relative_intensity": 44, "raman_active": true, "kinetic_energy": "Ni 75%", "motion": "stretches Ni–Bi"}, {"frequency_cm-1": 221, "symmetry": "A1", "relative_intensity": null, "raman_active": true, "kinetic_energy": "Ni 89%", "motion": "stretches Ni–Sb"}, {"frequency_cm-1": 223, "symmetry": "E (⊥ c)", "relative_intensity": 23, "raman_active": true, "kinetic_energy": "Ni 57%, Sb 29%", "motion": "stretches Ni–Sb"}, {"frequency_cm-1": 224, "symmetry": "A1", "relative_intensity": null, "raman_active": true, "kinetic_energy": "Ni 100%", "motion": "stretches Ni–Bi and Ni–Sb"}, {"frequency_cm-1": 224, "symmetry": "E (⊥ c)", "relative_intensity": 100, "raman_active": true, "kinetic_energy": "Ni 69%, Sb 25%", "motion": "stretches Ni–Sb"}, {"frequency_cm-1": 224, "symmetry": "A2", "relative_intensity": null, "raman_active": false, "kinetic_energy": "Ni 94%", "motion": "stretches Ni–Bi"}, {"frequency_cm-1": 226, "symmetry": "B2 (∥ c)", "relative_intensity": 63, "raman_active": true, "kinetic_energy": "Ni 80%", "motion": "stretches Ni–Sb and Ni–Bi"}]}, "ground_state": {"method": "r²SCAN", "program": "dft", "energy_above_hull_meV_per_atom": 0, "magnetic_order": "none"}, "notes_on_the_results": {"notes": ["The Born charges, as means over directions and each element's atoms, are 2.64 for Hf, −3.04 for Ni, 0.90 for Bi and 1.21 for Sb. A line's dipole needn't follow from the mean Born charges, since their principal values run from 2.05 to 2.99 for Hf and from 0.61 to 1.41 for Bi."]}, "run_times": {"this_property": ["r²SCAN DFPT Γ-point phonons, permittivity and Born charges with their ground state (11 atoms, 5×5×5 k-mesh, further k-points of its own for the field's response): 1.8 min on 16 vCPUs (Intel Xeon)."]}}